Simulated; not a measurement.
{"formula": "CaThGa3", "space_group": "Cmcm", "property": "orbital make-up of the electronic states", "method": {"name": "r²SCAN, with Löwdin's projections of the states", "program": "our DFT code", "known_error": "In our tests on 61 crystals, our DFT code and VASP agreed within 0.05 eV on a centre and 1 point on a share nine times in ten, but another choice of orbitals often changes a share by 10 to 60% of itself, and typically moves a centre by 0.1 eV, or by 0.3 for an early metal's d and 0.7 for a metal's p."}, "notes": ["Our DFT code projects the states on free atoms' orbitals, made orthogonal by Löwdin's method, and our own script averages over energy, so counts and shares are approximate.", "A shell's centre is the mean energy of the middle 80% of its filled states, over all its element's atoms, and its marks are the means around their 10% and 90% points. Its count includes its share of the bonds, so a formally empty shell has one too.", "Energies are from the Fermi level, and states are counted down to −12 eV, or −17 for Th 6d, Ga 4s and Ga 4p. A shell may have gaps between its marks, so its centre is a mean and needn't be a level. Weight in a distant band can pull a mark far out, and the centre too.", "Densities of states are of both spins, and are converged to about 5%, except beside narrow peaks and in dips. Those at the Fermi level are averaged over about 0.1 eV, so beside a steep edge they take in its tail.", "The rest of the states lies in shells that aren't named, such as most elements' outer s, or in no orbital, as between the atoms. Most metals' empty p shells aren't projected on, so their neighbours' counts and shares take in part of that weight.", "The empty d shell of Ca is projected on for the shares, and not for the counts.", "The d shells of Ca and Th are wide enough to take in part of the neighbours' states, so their weight in the filled states and at the Fermi level can be too high.", "The f shell of Th is empty in the free atom, so its count is mixed in from other states, and its weight in the filled states and at the Fermi level depends much on the projection.", "These states are calculated without spin–orbit coupling, which would split Th 5f and Th 6d."], "values": {"filled_shells": {"Th 6d": {"electrons_per_atom": 2.8, "centre_eV": -1.95, "lower_mark_eV": -6.8, "upper_mark_eV": -0.3}, "Th 5f": {"electrons_per_atom": 0.4, "centre_eV": -1.49, "lower_mark_eV": -4.8, "upper_mark_eV": -0.2}, "Ga 4s": {"electrons_per_atom": 1.1, "centre_eV": -6.54, "lower_mark_eV": -8.7, "upper_mark_eV": -2.8}, "Ga 4p": {"electrons_per_atom": 2.4, "centre_eV": -2.27, "lower_mark_eV": -6.5, "upper_mark_eV": -0.6}}, "states_at_the_fermi_level_per_eV_per_atom": 0.41, "mean_states_per_eV_per_atom_in_ranges_from_the_fermi_level": {"−1.5 to 0 eV": 0.72, "−0.3 to 0 eV": 0.44, "0 to 0.3 eV": 0.3, "0 to 1.5 eV": 0.51}, "shares_at_the_fermi_level_percent": {"Th 6d": 38, "Ga 4p": 32, "Ca 3d": 17, "Th 5f": 8, "Ga 4s": 1, "the rest": 3}, "states_at_the_fermi_level_per_eV_per_atom_of_its_element": {"Ca 3d": 0.35, "Th 6d": 0.77, "Th 5f": 0.17, "Ga 4s": 0.008, "Ga 4p": 0.22}}, "structure": {"cell": {"a": 4.309, "b": 26.084, "c": 4.212}, "sites": [["Ca", "4c", 0, 0.2034, 0.25], ["Th", "4c", 0, 0.9289, 0.25], ["Ga", "4c", 0, 0.3293, 0.25], ["Ga", "4c", 0, 0.5239, 0.25], ["Ga", "4c", 0, 0.6181, 0.25]], "relaxed_in": "r²SCAN", "starting_structure": "a calculated one from the Alexandria database"}, "ground_state": {"method": "r²SCAN", "program": "our DFT code", "energy_above_hull_meV_per_atom": 0, "magnetic_order": "none"}, "notes_on_the_results": {"notes": ["Within 1.5 eV of the Fermi level the density of states, per eV and atom and averaged over about 0.1 eV, is highest (1.04) at −1.15 eV. It stays above half of that from −1.53 to −0.38 eV, which reaches beyond those 1.5 eV. Within 1.5 eV of the Fermi level it is lowest (0.19) at +0.30 eV."]}, "run_times": {"this_property": ["Our DFT code, r²SCAN single point with density of states, 2 runs (10 atoms, 576 k-points, 16×16×16 k-mesh for the density of states): 40 s to 2.2 min each on 16 vCPUs.", "Of these, the runs added for the analysis of the shells (methods run: r²SCAN) used 11 vCPU-minutes.", "Of these, the runs added for the analysis of the Fermi level (methods run: r²SCAN) used 35 vCPU-minutes.", "A calculation may also rest on runs that weren't added for it."]}}